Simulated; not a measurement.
{"formula": "C10H10Br2N2O3", "space_group": "P-1", "property": "band gap under pressure", "method": {"name": "r²SCAN+rVV10, from cells of slightly less and more volume with the shape and atoms relaxed, at 0 K", "program": "dft", "known_error": "In our tests of r²SCAN on nine mostly stiff crystals without moments, the gap's dE/d ln V was on average 1.0 eV from the measured one and its dE/dP 7 meV per GPa, though a soft crystal's error per GPa can be many times that."}, "notes": ["Its molecules, chains or layers are only weakly bound to one another, so the modulus, and any slope per GPa, is rough.", "The remaining notes are on the crystal's structure and ground state.", "In a crystal of molecules, the gap in r²SCAN+rVV10 was typically 35 to 45% narrower than by G₀W₀ in our tests."], "caution": "Some of these results are doubtful; see the notes after them.", "structure": {"cell": {"a": 8.131, "b": 9.21, "c": 9.778, "alpha": 62.08, "beta": 82.56, "gamma": 64.19}, "sites": [["C", "2i", 0.0542, 0.1886, 0.2675], ["C", "2i", 0.1657, 0.7784, 0.8907], ["C", "2i", 0.1788, 0.6119, 0.4232], ["C", "2i", 0.2019, 0.8045, 0.0225], ["C", "2i", 0.2846, 0.4848, 0.2393], ["C", "2i", 0.3185, 0.6801, 0.3734], ["C", "2i", 0.3528, 0.6302, 0.1421], ["C", "2i", 0.3809, 0.758, 0.4336], ["C", "2i", 0.4657, 0.2561, 0.7732], ["C", "2i", 0.4831, 0.2011, 0.6599], ["H", "2i", -0.0228, 0.3302, 0.2423], ["H", "2i", -0.0153, 0.8946, 0.6233], ["H", "2i", 0.0647, 0.4756, 0.3867], ["H", "2i", 0.0772, 0.8457, 0.0784], ["H", "2i", 0.2016, 0.146, 0.2738], ["H", "2i", 0.2162, 0.4691, 0.1614], ["H", "2i", 0.2476, 0.9133, -0.0271], ["H", "2i", 0.3345, 0.7781, 0.5345], ["H", "2i", 0.4019, 0.3544, 0.3035], ["H", "2i", 0.47, 0.576, 0.0845], ["O", "2i", -0.0132, 0.8379, 0.8565], ["O", "2i", 0.0867, 0.6286, 0.5309], ["O", "2i", 0.2849, 0.7112, 0.822], ["N", "2i", 0.1542, 0.5355, 0.3436], ["N", "2i", 0.4141, 0.6704, 0.2485], ["Br", "2i", 0.3059, 0.242, 0.9278], ["Br", "2i", 0.3502, 0.0878, 0.6423]], "relaxed_in": "r²SCAN+rVV10", "starting_structure": "a measured one from the Crystallography Open Database"}, "values": {"gap_slope_with_pressure_meV_per_GPa": -109, "gap_slope_with_log_volume_eV": 1.17, "least_direct_gap_slope_with_log_volume_eV": 0.77, "hydrostatic_bulk_modulus_GPa": 10.7}, "ground_state": {"method": "r²SCAN+rVV10", "program": "dft", "energy_above_hull_meV_per_atom": 294, "band_gap_eV": 3.36, "magnetic_order": "none"}, "notes_on_the_results": {"notes": ["With 2% less and more volume (steps of 0.02 in ln V), and the shape and atoms relaxed, the pressure changes by +0.24 and −0.19 GPa, which is a bulk modulus of 10.7 GPa. Each 1% of volume changes a by 0.19%, b by 0.31% and c by 0.36%, and the angles too.", "The r²SCAN+rVV10 gap changes by −25 meV when squeezed and by +22 meV when stretched, so dE/d ln V is 1.17 eV and dE/dP is −109.3 meV per GPa.", "The least direct gap changes by −16 meV when squeezed and by +15 meV when stretched, so its dE/d ln V is 0.77 eV and its dE/dP is −72.1 meV per GPa.", "A slope of under 1 eV in the volume is within the method's error, so even its sign is unsure.", "The remaining notes are on the crystal's structure and ground state.", "The crystal's relaxation moved far from the starting structure.", "Its volume ends 8% smaller than in the measured structure from which it began. The calculation leaves out thermal and zero-point expansion."]}, "run_times": {"this_property": ["r²SCAN+rVV10 relaxation in a fixed cell, 11 runs (54 atoms, 80 k-points): from 28 s (1 step) to 3.1 min (10 steps) on 16 vCPUs (Intel Xeon), summing to 20 min.", "r²SCAN+rVV10 single point with band energies, 3 runs (54 atoms, 3×3×3 k-mesh, bands at 55 k-points): 17 to 28 s each on 16 vCPUs (Intel Xeon), summing to 73 s.", "Together these used 5.7 vCPU-hours."]}}